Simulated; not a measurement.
{"formula": "AlCrSnO6", "space_group": "P4_2nm", "property": "magnetic ground state among collinear orders", "method": {"name": "r²SCAN+U (U = 1 eV on Cr)", "program": "dft", "known_error": "On oxides and halides with a U in our tests, it told rightly whether a magnet has a net moment or is an antiferromagnet in 158 of 184, missed measured ordered moments by 0.3 μB on average, and gave an order to 10 of 11 that really have none. Its competing phases and elements may have used one too. Put on one zero, their energies agreed within 0.13 meV per atom in nine of ten, but about one magnetic run in fifty ended in another state."}, "notes": ["The moments are spins alone, and a site's is that within a sphere whose radius is about 0.4 of its atom's shortest bond.", "A label such as O1 counts that element's sites, in the structure's order.", "The values with spin–orbit coupling rest on a further run, with no atom moved and the spins started along c. All the others leave it out.", "The polarisation is averaged over about 0.1 eV."], "caution": "Some of these results are doubtful; see the notes after them.", "structure": {"cell": {"a": 4.502, "c": 8.921}, "sites": [["Al", "2a", 0, 0, 0], ["Cr", "2a", 0, 0, 0.3314], ["Sn", "2a", 0, 0, 0.6656], ["O", "4c", 0.1824, 0.1824, 0.1677], ["O", "4c", 0.2032, 0.2032, 0.4877], ["O", "4c", 0.2086, 0.2086, 0.8428]], "relaxed_in": "r²SCAN+U (U = 1 eV on Cr)", "starting_structure": "a calculated one from the Alexandria database"}, "values": {"magnetic_order": "ferromagnetic", "kind_of_order_is_decided_in_this_method": false, "net_moment_μB_per_formula_unit": 1.0, "magnetisation_T": 0.13, "site_moments_μB": {"Cr": 1.2, "O1": -0.06, "O2": -0.07, "O3": -0.09}, "spin_polarisation_at_fermi_level_percent": 100, "whole_band_gap_of_the_insulating_spin_eV": 1.77, "with_spin_orbit": {"sizes_of_spin_moments_μB": {"Cr": 1.19}, "net_spin_moment_μB_per_formula_unit": 1.0}, "without_it_on_the_same_k_points": {"sizes_of_spin_moments_μB": {"Cr": 1.19}, "net_spin_moment_μB_per_formula_unit": 1.0}, "list_of_orders": [{"order": "parallel spins", "energy_meV_per_magnetic_atom": 0}, {"order": "spins opposed in none of the Cr–Cr pairs at 4.50 Å and half at 5.48 Å", "energy_meV_per_magnetic_atom": 2.3}, {"order": "spins opposed in none of the Cr–Cr pairs at 4.50 Å and all at 5.48 Å", "energy_meV_per_magnetic_atom": 3.5}, {"order": "spins opposed in half of the Cr–Cr pairs at 4.50 Å and half at 5.48 Å", "energy_meV_per_magnetic_atom": 6.9}, {"order": "spins opposed in all of the Cr–Cr pairs at 4.50 Å and half at 5.48 Å", "energy_meV_per_magnetic_atom": 8.4}]}, "ground_state": {"method": "r²SCAN+U", "program": "dft", "energy_above_hull_meV_per_atom": 117}, "notes_on_the_results": {"notes": ["By their coarse meshes of k-points, the list's energies can be several meV off.", "The magnetic order is undecided, since the lowest states are too close to rank with confidence. One of them has opposed spins and no net moment, and the values are for another.", "This is the lowest state found from 13 collinear starts. The list's distances and energies, per Cr, are from rougher runs with fewer k-points, on the structure relaxed from parallel spins. With the two compared states relaxed and with the full k-points, the best other state of short period lies 3.3 meV per Cr higher. An order that turns over less often, as with two layers up and two down, lies closer to parallel spins, at +2.3 meV per Cr with the full k-points, but isn't counted as the best other state. The list leaves out the state without moments, which lies at +822.", "The electrons with a U may settle in several states, and this is the lowest that a search found in this cell.", "It is a half-metal, with its gap in the minority spin.", "The crystal comes out as a metal with its U, which suits insulators: a U favours moments, and an order of charges or orbitals that would open a gap can be missed."]}}